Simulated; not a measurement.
{"formula": "Ba2In2As3", "space_group": "C2/m", "property": "orbital make-up of the electronic states", "method": {"name": "r²SCAN+rVV10, with Löwdin's projections of the states", "program": "our DFT code", "known_error": "In our tests on 61 crystals, our DFT code and VASP agreed within 0.05 eV on a centre and 1 point on a share nine times in ten, but another choice of orbitals often changes a share by 10 to 60% of itself, and typically moves a centre by 0.1 eV, or by 0.3 for an early metal's d and 0.7 for a metal's p."}, "notes": ["Our DFT code projects the states on free atoms' orbitals, made orthogonal by Löwdin's method, and our own script averages over energy, so counts and shares are approximate.", "A shell's centre is the mean energy of the middle 80% of its filled states, over all its element's atoms, and its marks are the means around their 10% and 90% points. Its count includes its share of the bonds, so a formally empty shell has one too.", "Energies are from the Fermi level, and states are counted down to −17 eV. A shell may have gaps between its marks, so its centre is a mean and needn't be a level. Weight in a distant band can pull a mark far out, and the centre too.", "Densities of states are of both spins, and are converged to about 5%, except beside narrow peaks and in dips. Those at the Fermi level are averaged over about 0.1 eV, so beside a steep edge they take in its tail.", "The rest of the states lies in shells that aren't named, such as most elements' outer s, or in no orbital, as between the atoms. Most metals' empty p shells aren't projected on, so their neighbours' counts and shares take in part of that weight.", "The empty d shell of Ba is projected on for the shares, and not for the counts.", "The d shell of Ba is wide enough to take in part of the neighbours' states, so its weight at the Fermi level can be too high.", "These states are calculated without spin–orbit coupling, which would split Ba 5p and In 5p."], "values": {"filled_shells": {"Ba 5p": {"electrons_per_atom": 6.0, "centre_eV": -13.83, "lower_mark_eV": -14.1, "upper_mark_eV": -13.1}, "In 5s": {"electrons_per_atom": 1.2, "centre_eV": -5.67, "lower_mark_eV": -10.6, "upper_mark_eV": -1.3}, "In 5p": {"electrons_per_atom": 1.8, "centre_eV": null, "lower_mark_eV": null, "upper_mark_eV": -1.4}, "As 4s": {"electrons_per_atom": 1.7, "centre_eV": -10.49, "lower_mark_eV": -12.3, "upper_mark_eV": -6.7}, "As 4p": {"electrons_per_atom": 4.2, "centre_eV": -2.5, "lower_mark_eV": -5.4, "upper_mark_eV": -1.0}}, "states_at_the_fermi_level_per_eV_per_atom": 0.073, "mean_states_per_eV_per_atom_in_ranges_from_the_fermi_level": {"−1.5 to 0 eV": 0.34, "−0.3 to 0 eV": 0.25, "0 to 0.3 eV": 0.061, "0 to 1.5 eV": 0.29}, "shares_at_the_fermi_level_percent": {"As 4p": 43, "In 5s": 19, "Ba 5d": 19, "In 5p": 10, "As 4s": 4, "the rest": 6}, "states_at_the_fermi_level_per_eV_per_atom_of_its_element": {"Ba 5d": 0.048, "In 5s": 0.05, "In 5p": 0.024, "As 4s": 0.007, "As 4p": 0.073}}, "structure": {"cell": {"a": 16.791, "b": 4.459, "c": 13.913, "beta": 125.34}, "sites": [["Ba", "4i", 0.101, 0, 0.4705], ["Ba", "4i", 0.2408, 0, 0.8442], ["In", "4i", 0.0978, 0, 0.1685], ["In", "4i", 0.4554, 0, 0.1969], ["As", "4i", 0.1012, 0, 0.9487], ["As", "4i", 0.3475, 0, 0.6861], ["As", "4i", 0.4094, 0, 0.3459]], "relaxed_in": "r²SCAN+rVV10", "starting_structure": "a calculated one from the Alexandria database"}, "ground_state": {"method": "r²SCAN+rVV10", "program": "our DFT code", "energy_above_hull_meV_per_atom": 76, "magnetic_order": "none"}, "notes_on_the_results": {"notes": ["Part of In 5p lies far down, among the s bands, which pull its lower mark down to −11.7 eV, and can pull its centre too, which comes out at −4.73 eV, so neither is given as a value.", "Within 1.5 eV of the Fermi level the density of states, per eV and atom and averaged over about 0.1 eV, is highest (0.72) at the lower end of that range. Within 1.5 eV of the Fermi level it is lowest (0.051) at +0.10 eV."]}, "run_times": {"this_property": ["Our DFT code, r²SCAN+rVV10 single point with density of states, 2 runs (14 atoms, 9×9×9 k-mesh, 16×16×16 k-mesh for the density of states): 9.3 to 11 min each on 16 vCPUs (Intel Xeon).", "Of these, the runs added for the analysis of the shells (methods run: r²SCAN+rVV10) used 2.9 vCPU-hours.", "Of these, the runs added for the analysis of the Fermi level (methods run: r²SCAN+rVV10) used 2.5 vCPU-hours.", "A calculation may also rest on runs that weren't added for it."]}}